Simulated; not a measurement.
{"formula": "NbHTeS", "space_group": "R3m", "property": "band gap", "method": {"name": "HSE06, without phonons or spin–orbit coupling, but for the values that name the coupling", "program": "dft", "known_error": "In our tests on 150 semiconductors to which it gave 1 to 4 eV, HSE06 missed the measured gap by 0.3 eV on average, and was up to about 1 eV too narrow in ionic ones."}, "notes": ["HSE06's band edges were sought on its k-mesh, at points where the ground state's bands lie at or near their edges, and where its own levels pointed to a narrower gap. So a place that symmetry doesn't fix is usually taken from those bands, and is only rough.", "The change that spin–orbit coupling makes to the gap is from HSE06 made self-consistent with it.", "In our tests on 16 gaps under 4 eV, HSE06 with the coupling was 0.2 eV narrower than measured on average, and it can be 1 eV narrower in an ionic crystal.", "Coordinates of k are in the reciprocal axes of the conventional cell."], "structure": {"cell": {"a": 3.461, "c": 20.199}, "sites": [["Nb", "3a", 0, 0, 0], ["H", "3a", 0, 0, 0.3254], ["Te", "3a", 0, 0, 0.5667], ["S", "3a", 0, 0, 0.7432]], "relaxed_in": "r²SCAN+rVV10", "starting_structure": "a calculated one from the Open Quantum Materials Database"}, "values": {"band_gap_eV": 1.66, "gap_type": "indirect", "valence_top_at": "near k = (0.02, 0.07, 1.5)", "conduction_bottom_at": "near k = (0.19, 0.19, 0)", "least_direct_gap_eV": 2.5, "least_direct_gap_at": "near k = (0.16, 0.16, 0)", "band_gap_with_spin_orbit_eV": 1.51, "least_direct_gap_with_spin_orbit_eV": 2.4}, "ground_state": {"method": "r²SCAN+rVV10", "program": "dft", "energy_above_hull_meV_per_atom": 4, "band_gap_eV": 1.29, "band_gap_with_spin_orbit_eV": 1.17, "magnetic_order": "none"}, "run_times": {"this_property": ["HSE06 single point with band energies, 2 runs (4 atoms): 8 s (50 k-points, bands at 4 k-points) and 21 s (256 k-points, bands at 5 k-points) on 16 vCPUs (AMD EPYC).", "HSE06+SOC single point with band energies (4 atoms, 50 k-points, bands at 4 k-points): 29 s on 16 vCPUs (AMD EPYC).", "Together these used 15 vCPU-minutes."]}}